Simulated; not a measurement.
{"series": "Ions by the loss of X from Nb(NtBu)X3, in the gas", "what_changes": "the ligand X", "about": "These values are gathered from the members' own records, and the series may have further members that aren't given here. A pair of members is compared in the methods that have both. The methods disagree on it if two put it in opposite orders, each by more than any stated margin, and it's otherwise too close to tell if one is within that margin. Signs are counted likewise. A percentage is null where the mean size is within the margin. Agreement between methods doesn't show that they're right.", "quantities": [{"quantity": "the threshold at 0 K of dissociative attachment, with the electron on what is lost, in eV", "methods_and_checks": ["A threshold is the least energy that an electron has to bring for the parts at rest, with no barrier or resonance calculated, and a negative one means that the step gives out energy. Single points in PySCF, in a triple-zeta basis with diffuse functions (quadruple zeta for CCSD(T)), on ωB97X-D3(BJ) structures, with a shared spin–orbit shift and, unless the value is vertical, zero-point energy. A member may never have been made. Each ion has the lowest form that any start reached. Other isomers weren't searched for, and may lie lower. Thresholds of attachment aren't checked against measurements."], "members": [{"member": "e⁻ + Nb(NtBu)H3 → Nb(NtBu)H2 + H⁻ (X = H)", "ωB97M-V": 2.26, "PBE0-D3(BJ)": 2.33, "r²SCAN-D4": 2.3, "B2GP-PLYP-D3(BJ)": 2.52, "CCSD(T)": 2.36}, {"member": "e⁻ + Nb(NtBu)F3 → Nb(NtBu)F2 + F⁻ (X = F)", "ωB97M-V": 2.81, "PBE0-D3(BJ)": 2.85, "r²SCAN-D4": 2.96, "B2GP-PLYP-D3(BJ)": 2.86}, {"member": "e⁻ + Nb(NtBu)Cl3 → Nb(NtBu)Cl2 + Cl⁻ (X = Cl)", "ωB97M-V": 0.93, "PBE0-D3(BJ)": 1.05, "r²SCAN-D4": 1.1, "B2GP-PLYP-D3(BJ)": 1.19}, {"member": "e⁻ + Nb(NtBu)Br3 → Nb(NtBu)Br2 + Br⁻ (X = Br)", "ωB97M-V": 0.53, "PBE0-D3(BJ)": 0.67, "r²SCAN-D4": 0.71, "B2GP-PLYP-D3(BJ)": 0.89}, {"member": "e⁻ + Nb(NtBu)(NEt2)3 → Nb(NtBu)(NEt2)2 + NEt2⁻ (X = NEt2, diethylamido)", "ωB97M-V": 2.89, "PBE0-D3(BJ)": 2.89, "r²SCAN-D4": 2.73, "B2GP-PLYP-D3(BJ)": 3.09}, {"member": "e⁻ + Nb(NtBu)(OH)3 → Nb(NtBu)(OH)2 + OH⁻ (X = OH, hydroxo)", "ωB97M-V": 3.3, "PBE0-D3(BJ)": 3.37, "r²SCAN-D4": 3.41, "B2GP-PLYP-D3(BJ)": 3.35}], "agreement": {"margin": 0.05, "all methods": {"on_each_member's_sign": {"agree": 6, "disagree": 0}, "on_each_pair's_order": {"agree": 14, "disagree": 1}}, "PBE0-D3(BJ) against ωB97M-V": {"on_each_member's_sign": {"agree": 6, "disagree": 0}, "on_each_pair's_order": {"agree": 14, "disagree": 0, "too_close_to_tell": 1}, "mean_difference": 0.0733, "mean_absolute_difference_as_percent_of_the_mean_size": 3.5, "mean_absolute_difference_in_changes_between_members_as_percent_of_their_mean_size": 4.6}, "r²SCAN-D4 against ωB97M-V": {"on_each_member's_sign": {"agree": 6, "disagree": 0}, "on_each_pair's_order": {"agree": 14, "disagree": 1}, "mean_difference": 0.0817, "mean_absolute_difference_as_percent_of_the_mean_size": 6.4, "mean_absolute_difference_in_changes_between_members_as_percent_of_their_mean_size": 10.5}, "B2GP-PLYP-D3(BJ) against ωB97M-V": {"on_each_member's_sign": {"agree": 6, "disagree": 0}, "on_each_pair's_order": {"agree": 15, "disagree": 0}, "mean_difference": 0.197, "mean_absolute_difference_as_percent_of_the_mean_size": 9.3, "mean_absolute_difference_in_changes_between_members_as_percent_of_their_mean_size": 11.0}}}, {"quantity": "the threshold at 0 K of dissociative ionisation, in eV", "methods_and_checks": ["A threshold is the least energy that an electron has to bring for the parts at rest, with no barrier or resonance calculated, and a negative one means that the step gives out energy. Single points in PySCF, in a triple-zeta basis with diffuse functions (quadruple zeta for CCSD(T)), on ωB97X-D3(BJ) structures, with a shared spin–orbit shift and, unless the value is vertical, zero-point energy. A member may never have been made. Each ion has the lowest form that any start reached. Other isomers weren't searched for, and may lie lower. The check that follows covers only the members that are marked as within it. On 16 measured thresholds of dissociative ionisation (of halomethanes, three hydrides and three carbonyls), ωB97M-V is off by a mean of 0.25 eV (2.1%), which passes the limit of 3% that was set beforehand, as do its trends."], "members": [{"member": "e⁻ + Nb(NtBu)H3 → Nb(NtBu)H2⁺ (rearranged) + H + 2 e⁻ (X = H)", "note": "Nb(NtBu)H2⁺ has 1 new Nb–C contact at a bonding distance (2.51 Å), 1 new Nb–H contact at a bonding distance (2.14 Å) and 1 new N–H contact at a bonding distance (1.02 Å). So this value isn't comparable with an intact ion's. The methods disagree on the spin of Nb(NtBu)H2⁺: the singlet is lower in B2GP-PLYP-D3(BJ), by up to 0.32 eV. The relaxed Nb(NtBu)H2⁺ is taken as the triplet in every method. ωB97M-V is 0.39 eV from CCSD(T) for this value, so the main value is unsure.", "ωB97M-V": 9.89, "PBE0-D3(BJ)": 9.74, "r²SCAN-D4": 9.99, "B2GP-PLYP-D3(BJ)": 10.22, "CCSD(T)": 10.28}, {"member": "e⁻ + Nb(NtBu)F3 → Nb(NtBu)F2⁺ + F + 2 e⁻ (X = F)", "ωB97M-V": 13.81, "PBE0-D3(BJ)": 13.67, "r²SCAN-D4": 13.78, "B2GP-PLYP-D3(BJ)": 13.72}, {"member": "e⁻ + Nb(NtBu)Cl3 → Nb(NtBu)Cl2⁺ + Cl + 2 e⁻ (X = Cl)", "ωB97M-V": 12.17, "PBE0-D3(BJ)": 12.1, "r²SCAN-D4": 12.15, "B2GP-PLYP-D3(BJ)": 12.12}, {"member": "e⁻ + Nb(NtBu)Br3 → Nb(NtBu)Br2⁺ + Br + 2 e⁻ (X = Br)", "ωB97M-V": 11.35, "PBE0-D3(BJ)": 11.37, "r²SCAN-D4": 11.42, "B2GP-PLYP-D3(BJ)": 11.4}, {"member": "e⁻ + Nb(NtBu)(NEt2)3 → Nb(NtBu)(NEt2)2⁺ (rearranged) + NEt2 + 2 e⁻ (X = NEt2, diethylamido)", "note": "Nb(NtBu)(NEt2)2⁺ has 1 new Nb–C contact at a bonding distance (2.62 Å). So this value isn't comparable with an intact ion's.", "ωB97M-V": 9.14, "PBE0-D3(BJ)": 8.91, "r²SCAN-D4": 8.76, "B2GP-PLYP-D3(BJ)": 9.02}, {"member": "e⁻ + Nb(NtBu)(OH)3 → Nb(NtBu)(OH)2⁺ + OH + 2 e⁻ (X = OH, hydroxo)", "ωB97M-V": 11.8, "PBE0-D3(BJ)": 11.64, "r²SCAN-D4": 11.67, "B2GP-PLYP-D3(BJ)": 11.7}], "agreement": {"margin": 0.05, "all methods": {"on_each_member's_sign": {"agree": 6, "disagree": 0}, "on_each_pair's_order": {"agree": 15, "disagree": 0}}, "PBE0-D3(BJ) against ωB97M-V": {"on_each_member's_sign": {"agree": 6, "disagree": 0}, "on_each_pair's_order": {"agree": 15, "disagree": 0}, "mean_difference": -0.122, "mean_absolute_difference_as_percent_of_the_mean_size": 1.1, "mean_absolute_difference_in_changes_between_members_as_percent_of_their_mean_size": 5.0}, "r²SCAN-D4 against ωB97M-V": {"on_each_member's_sign": {"agree": 6, "disagree": 0}, "on_each_pair's_order": {"agree": 15, "disagree": 0}, "mean_difference": -0.065, "mean_absolute_difference_as_percent_of_the_mean_size": 1.1, "mean_absolute_difference_in_changes_between_members_as_percent_of_their_mean_size": 9.8}, "B2GP-PLYP-D3(BJ) against ωB97M-V": {"on_each_member's_sign": {"agree": 6, "disagree": 0}, "on_each_pair's_order": {"agree": 15, "disagree": 0}, "mean_difference": 0.00333, "mean_absolute_difference_as_percent_of_the_mean_size": 1.1, "mean_absolute_difference_in_changes_between_members_as_percent_of_their_mean_size": 8.9}}}, {"quantity": "the threshold at 0 K of dissociative attachment, with the electron on what remains, in eV", "methods_and_checks": ["A threshold is the least energy that an electron has to bring for the parts at rest, with no barrier or resonance calculated, and a negative one means that the step gives out energy. Single points in PySCF, in a triple-zeta basis with diffuse functions (quadruple zeta for CCSD(T)), on ωB97X-D3(BJ) structures, with a shared spin–orbit shift and, unless the value is vertical, zero-point energy. A member may never have been made. Each ion has the lowest form that any start reached. Other isomers weren't searched for, and may lie lower. Thresholds of attachment aren't checked against measurements."], "members": [{"member": "e⁻ + Nb(NtBu)H3 → Nb(NtBu)H2⁻ + H (X = H)", "ωB97M-V": 1.88, "PBE0-D3(BJ)": 1.85, "r²SCAN-D4": 1.95, "B2GP-PLYP-D3(BJ)": 2.12, "CCSD(T)": 2.01}, {"member": "e⁻ + Nb(NtBu)F3 → Nb(NtBu)F2⁻ + F (X = F)", "ωB97M-V": 4.86, "PBE0-D3(BJ)": 4.98, "r²SCAN-D4": 5.2, "B2GP-PLYP-D3(BJ)": 5.0}, {"member": "e⁻ + Nb(NtBu)Cl3 → Nb(NtBu)Cl2⁻ + Cl (X = Cl)", "note": "The singlet of Nb(NtBu)Cl2⁻ lies too close to its triplet to be sure of its spin.", "ωB97M-V": 2.82, "PBE0-D3(BJ)": 2.93, "r²SCAN-D4": 3.1, "B2GP-PLYP-D3(BJ)": 3.22}, {"member": "e⁻ + Nb(NtBu)Br3 → Nb(NtBu)Br2⁻ + Br (X = Br)", "ωB97M-V": 1.9, "PBE0-D3(BJ)": 2.15, "r²SCAN-D4": 2.32, "B2GP-PLYP-D3(BJ)": 2.51}, {"member": "e⁻ + Nb(NtBu)(NEt2)3 → Nb(NtBu)(NEt2)2⁻ + NEt2 (X = NEt2, diethylamido)", "ωB97M-V": 3.07, "PBE0-D3(BJ)": 3.14, "r²SCAN-D4": 2.99, "B2GP-PLYP-D3(BJ)": 3.35}, {"member": "e⁻ + Nb(NtBu)(OH)3 → Nb(NtBu)(OH)2⁻ + OH (X = OH, hydroxo)", "ωB97M-V": 4.23, "PBE0-D3(BJ)": 4.33, "r²SCAN-D4": 4.42, "B2GP-PLYP-D3(BJ)": 4.37}], "agreement": {"margin": 0.05, "all methods": {"on_each_member's_sign": {"agree": 6, "disagree": 0}, "on_each_pair's_order": {"agree": 13, "disagree": 1, "too_close_to_tell": 1}}, "PBE0-D3(BJ) against ωB97M-V": {"on_each_member's_sign": {"agree": 6, "disagree": 0}, "on_each_pair's_order": {"agree": 14, "disagree": 0, "too_close_to_tell": 1}, "mean_difference": 0.103, "mean_absolute_difference_as_percent_of_the_mean_size": 3.6, "mean_absolute_difference_in_changes_between_members_as_percent_of_their_mean_size": 7.0}, "r²SCAN-D4 against ωB97M-V": {"on_each_member's_sign": {"agree": 6, "disagree": 0}, "on_each_pair's_order": {"agree": 13, "disagree": 1, "too_close_to_tell": 1}, "mean_difference": 0.203, "mean_absolute_difference_as_percent_of_the_mean_size": 7.4, "mean_absolute_difference_in_changes_between_members_as_percent_of_their_mean_size": 15.4}, "B2GP-PLYP-D3(BJ) against ωB97M-V": {"on_each_member's_sign": {"agree": 6, "disagree": 0}, "on_each_pair's_order": {"agree": 14, "disagree": 0, "too_close_to_tell": 1}, "mean_difference": 0.302, "mean_absolute_difference_as_percent_of_the_mean_size": 9.6, "mean_absolute_difference_in_changes_between_members_as_percent_of_their_mean_size": 14.3}}}]}